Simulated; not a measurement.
{"formula": "Ba2RhPtIn4", "space_group": "Amm2", "property": "orbital make-up of the electronic states", "method": {"name": "r²SCAN, with Löwdin's projections of the states", "program": "our DFT code", "known_error": "In our tests on 61 crystals, our DFT code and VASP agreed within 0.05 eV on a centre and 1 point on a share nine times in ten, but another choice of orbitals often changes a share by 10 to 60% of itself, and typically moves a centre by 0.1 eV, or by 0.3 for an early metal's d and 0.7 for a metal's p."}, "notes": ["Our DFT code projects the states on free atoms' orbitals, made orthogonal by Löwdin's method, and our own script averages over energy, so counts and shares are approximate.", "A shell's centre is the mean energy of the middle 80% of its filled states, over all its element's atoms, and its marks are the means around their 10% and 90% points. Its count includes its share of the bonds, so a formally empty shell has one too.", "Energies are from the Fermi level, and states are counted down to −12 eV, or −17 for Ba 5p, In 5s and In 5p. A shell may have gaps between its marks, so its centre is a mean and needn't be a level. Weight in a distant band can pull a mark far out, and the centre too.", "Densities of states are of both spins, and are converged to about 5%, except beside narrow peaks and in dips. Those at the Fermi level are averaged over about 0.1 eV, so beside a steep edge they take in its tail.", "The rest of the states lies in shells that aren't named, such as most elements' outer s, or in no orbital, as between the atoms. Most metals' empty p shells aren't projected on, so their neighbours' counts and shares take in part of that weight.", "The empty d shell of Ba is projected on for the shares, and not for the counts.", "The d shell of Ba is wide enough to take in part of the neighbours' states, so its weight at the Fermi level can be too high.", "These states are calculated without spin–orbit coupling, which would split Ba 5p, In 5p and Pt 5d."], "values": {"filled_shells": {"Ba 5p": {"electrons_per_atom": 5.9, "centre_eV": -13.78, "lower_mark_eV": -14.1, "upper_mark_eV": -13.2}, "Rh 4d": {"electrons_per_atom": 8.6, "centre_eV": -1.94, "lower_mark_eV": -3.2, "upper_mark_eV": -0.9}, "Pt 5d": {"electrons_per_atom": 9.2, "centre_eV": -3.13, "lower_mark_eV": -4.4, "upper_mark_eV": -1.9}, "In 5s": {"electrons_per_atom": 1.3, "centre_eV": -5.56, "lower_mark_eV": -7.8, "upper_mark_eV": -1.7}, "In 5p": {"electrons_per_atom": 2.3, "centre_eV": -2.6, "lower_mark_eV": -7.4, "upper_mark_eV": -0.4}}, "states_at_the_fermi_level_per_eV_per_atom": 0.45, "mean_states_per_eV_per_atom_in_ranges_from_the_fermi_level": {"−1.5 to 0 eV": 0.6, "−0.3 to 0 eV": 0.45, "0 to 0.3 eV": 0.38, "0 to 1.5 eV": 0.44}, "shares_at_the_fermi_level_percent": {"In 5p": 46, "Ba 5d": 21, "Rh 4d": 14, "In 5s": 7, "Pt 5d": 5, "the rest": 8}, "states_at_the_fermi_level_per_eV_per_atom_of_its_element": {"Ba 5d": 0.37, "Rh 4d": 0.49, "Pt 5d": 0.19, "In 5s": 0.06, "In 5p": 0.42}}, "structure": {"cell": {"a": 8.042, "b": 4.562, "c": 11.597}, "sites": [["Ba", "2a", 0, 0, 0], ["Ba", "2b", 0.5, 0, 0.0991], ["Rh", "2a", 0, 0, 0.2637], ["Pt", "2b", 0.5, 0, 0.8263], ["In", "4c", 0.1897, 0, 0.7157], ["In", "4c", 0.3029, 0, 0.3805]], "relaxed_in": "r²SCAN", "starting_structure": "a calculated one from the Open Quantum Materials Database"}, "ground_state": {"method": "r²SCAN", "program": "our DFT code", "energy_above_hull_meV_per_atom": 0, "magnetic_order": "none"}, "notes_on_the_results": {"notes": ["Within 1.5 eV of the Fermi level the density of states, per eV and atom and averaged over about 0.1 eV, is highest (0.82) at −1.15 eV. Within 1.5 eV of the Fermi level it is lowest (0.35) at +1.25 eV."]}, "run_times": {"this_property": ["Our DFT code, r²SCAN single point with density of states, 2 runs (8 atoms, 405 k-points, 2,048-point k-mesh for the density of states): 60 to 75 s each on 16 vCPUs (AMD EPYC).", "Of these, the runs added for the analysis of the shells (methods run: r²SCAN) used 16 vCPU-minutes.", "Of these, the runs added for the analysis of the Fermi level (methods run: r²SCAN) used 20 vCPU-minutes.", "A calculation may also rest on runs that weren't added for it."]}}